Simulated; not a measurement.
{"formula": "TlDyS2", "space_group": "R-3m", "property": "Seebeck coefficient against doping and temperature", "of": {"carriers": "holes"}, "method": {"name": "Boltzmann equation at a constant relaxation time, on r²SCAN's bands with spin–orbit coupling and without rVV10", "program": "VASP 6.6.1 and BoltzTraP2 26.3.1", "known_error": "In our only tests with gaps over 1 eV in r²SCAN, on three oxides and TiCoSb, whose gaps reach 2.2 eV, it fell short of all 14 measured coefficients, typically by a third."}, "notes": ["The bands are VASP's, with its own PAW files, since our DFT code can't give spin–orbit coupling with the PAW files that we made to hold 4f in the core. So their gap without the coupling can differ from the ground state's.", "BoltzTraP2 interpolated the bands from 164 k-points that symmetry leaves distinct, and misses further points near the edges by about 1 meV.", "Each mass is that of one parabolic band with as many holes and the same conductivity or Seebeck coefficient.", "The values without an axis are for grains of all orientations side by side.", "While one sign of carrier conducts, the coefficient depends on how the relaxation time changes with energy, and not on its length. The second set of values has scattering in proportion to the density of states, which in doped crystals missed measurements by more, nearly always falling short, and sometimes had the wrong sign.", "The highest power factor is sought among the dopings of 10¹⁷ to 10²¹ per cm³ that give the coefficient the carriers' own sign, and leave the Fermi level within 0.5 eV of the gap.", "Doping only moves the Fermi level in the static crystal's bands, which is crude at 10²¹ per cm³. Phonon drag and polarons are left out, and whether the crystal can be so doped or so heated isn't calculated.", "The remaining notes are on the crystal's structure and ground state.", "Dy is calculated as trivalent, with its 4f electrons held in the core, so their moment and levels are left out. Its PAW file is pslibrary's, regenerated with an added f projector that was set by agreement with VASP.", "The gap in r²SCAN+rVV10 is typically 20 to 30% too narrow, by our tests.", "With spin–orbit coupling a gap in r²SCAN+rVV10 is usually too narrow, so it needn't be nearer the real one than the gap without.", "The ground state's values with spin–orbit coupling are our DFT code's without it, plus the changes that VASP finds in r²SCAN, since our DFT code can't add it with our PAW files that hold 4f electrons in the core."], "caution": "Some of these results are doubtful; see the notes after them.", "values": {"net_doping_per_cm3": [1e+18, 1e+19, 1e+20, 1e+21], "seebeck_coefficient_microvolt_per_K": {"300 K": [374, 187, 57, null], "600 K": [467, 273, 109, null], "900 K": [524, 329, 152, null]}, "seebeck_coefficient_with_scattering_by_density_of_states_microvolt_per_K": {"300 K": [322, 142, 30, null], "600 K": [411, 219, 64, null], "900 K": [464, 268, 96, null]}, "seebeck_coefficient_by_axis_microvolt_per_K": {"a": {"300 K": [376, 189, 61, null], "600 K": [472, 278, 115, null], "900 K": [532, 336, 161, null]}, "c": {"300 K": [372, 185, 55, null], "600 K": [463, 269, 105, null], "900 K": [519, 323, 146, null]}}, "conductivity_over_relaxation_time_1e18_per_ohm_m_s": {"300 K": [0.079, 0.77, 6.7, null], "600 K": [0.073, 0.72, 6.5, null], "900 K": [0.068, 0.67, 6.2, null]}, "conductivity_over_relaxation_time_by_axis_1e18_per_ohm_m_s": {"a": {"300 K": [0.047, 0.47, 4.3, null], "600 K": [0.045, 0.45, 4.2, null], "900 K": [0.043, 0.43, 4.1, null]}, "c": {"300 K": [0.14, 1.4, 12, null], "600 K": [0.13, 1.3, 11, null], "900 K": [0.12, 1.2, 10, null]}}, "undoped_seebeck_coefficient_microvolt_per_K": {"900 K": 406}, "undoped_seebeck_coefficient_with_scattering_by_density_of_states_microvolt_per_K": {"900 K": 899}, "undoped_seebeck_coefficient_by_axis_microvolt_per_K": {"a": {"900 K": 222}, "c": {"900 K": 573}}, "undoped_conductivity_over_relaxation_time_1e18_per_ohm_m_s": {"900 K": 0.00031}, "undoped_conductivity_over_relaxation_time_by_axis_1e18_per_ohm_m_s": {"a": {"900 K": 0.00022}, "c": {"900 K": 0.00049}}, "undoped_carriers_of_each_sign_per_cm3": {"900 K": 3400000000000000.0}, "fermi_level_below_the_valence_band_top_eV": {"300 K": [-0.05, 0.02, 0.18, null], "600 K": [-0.15, -0.02, 0.16, null], "900 K": [-0.28, -0.1, 0.14, null]}, "conductivity_mass_in_electron_masses": {"300 K": [0.36, 0.37, 0.42, null], "600 K": [0.39, 0.39, 0.43, null], "900 K": [0.42, 0.42, 0.46, null]}, "seebeck_mass_in_electron_masses": {"300 K": [0.39, 0.4, 0.42, null], "600 K": [0.41, 0.41, 0.43, null], "900 K": [0.42, 0.43, 0.45, null]}, "highest_power_factor_over_relaxation_time_1e10_W_per_m_K2_s": {"300 K": 2.9, "600 K": 7.9, "900 K": 15}, "doping_at_that_power_factor_per_cm3": {"300 K": 2e+19, "600 K": 7e+19, "900 K": 2e+20}, "seebeck_coefficient_at_that_power_factor_microvolt_per_K": {"300 K": 136, "600 K": 134, "900 K": 126}, "gap_of_these_bands_eV": 1.66}, "structure": {"cell": {"a": 3.984, "c": 22.374}, "sites": [["Tl", "3a", 0, 0, 0], ["Dy", "3b", 0, 0, 0.5], ["S", "6c", 0, 0, 0.2333]], "relaxed_in": "r²SCAN+rVV10", "starting_structure": "a calculated one from the Materials Project"}, "ground_state": {"method": "r²SCAN+rVV10", "program": "our DFT code", "energy_above_hull_meV_per_atom": 0, "magnetic_order_without_4f_moments": "none"}, "notes_on_the_results": {"notes": ["The bands have a gap of 1.66 eV, against a gap of 1.78 eV without spin–orbit coupling. The 4f electrons of Dy are held in the core. That leaves out their moments, which would scatter the carriers, and their levels, which may lie in the gap and trap them.", "Within 0.3 eV of their top, the valence bands have maxima at the zone-boundary point k = (0, 0, 1.5) (one valley). Here k is in the reciprocal axes of the conventional cell. Valleys with a barrier of under 15 meV between them count as one.", "The undoped values hang on the gap, and the coefficient above all on the assumption that electrons and holes have the same relaxation time. At 900 K they hold only for a perfect crystal, since a real one's defects can outnumber so few carriers. At 900 K the coefficient can be tens of μV/K off, since the sums count no state over 18 kT from the Fermi level. At 300 and 600 K the gap is too wide for the sums to give them.", "A null Seebeck coefficient at one doping is where the Fermi level would lie over 0.5 eV beyond the gap, which wasn't calculated.", "The remaining notes are on the crystal's structure and ground state.", "The ground state's band edges weren't searched for again with spin–orbit coupling, so its gap with that may be too wide."]}, "run_times": {"this_property": ["VASP, r²SCAN single point, 2 runs (4 atoms): 20 s (49 k-points, light settings) and 31 s (242 k-points) on 4 vCPUs.", "VASP, r²SCAN single point with band energies (4 atoms, 100 k-points, bands at 137 k-points): 79 s on 4 vCPUs (Intel Xeon).", "VASP, r²SCAN+SOC single point with band energies, 3 runs (4 atoms, 100 k-points): from 6.2 min (bands at 27 k-points) to 16 min (bands at 127 k-points) on 4 vCPUs (AMD EPYC), summing to 29 min.", "BoltzTraP2, band interpolation and Boltzmann transport (4 atoms, 5 bands, 164 irreducible k-points): 5 s on 4 vCPUs (AMD EPYC).", "BoltzTraP2, band interpolation and search for valleys (4 atoms, 5 bands, 164 irreducible k-points): 3 s on 4 vCPUs (AMD EPYC).", "Together these used 2.1 vCPU-hours."]}}